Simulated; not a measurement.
{"formula": "Y2PdIn3", "space_group": "Pmm2", "property": "Bader charges", "method": {"name": "r²SCAN, with Bader's analysis of the density", "program": "our DFT code", "known_error": "In our tests on over 100 crystals, our DFT code's and VASP's mean charges of an element differed by 0.01 e in the median, and by about 0.3 e at most, in perchlorates, where our DFT code's match a calculation with all the electrons."}, "notes": ["Sites are numbered by element in the order of the structure's list, and are given only where an element's atoms differ by 0.05 e or more.", "A Bader charge is not an oxidation state: in a salt it's usually smaller, and in an alloy it also counts how the atoms share the space.", "Our own script averages the atoms' charges, and gives any maximum of the density on a bond between two like atoms of a non-metal or metalloid to those atoms.", "Electrons between the atoms, as in an electride, count as an atom's unless the density has a maximum there."], "caution": "The crystal's structure or ground state is in some doubt; see the notes after the results.", "structure": {"cell": {"a": 3.612, "b": 4.789, "c": 8.3}, "sites": [["Y", "1a", 0, 0, 0], ["Y", "1b", 0, 0.5, 0.4598], ["Pd", "1c", 0.5, 0, 0.3041], ["In", "1c", 0.5, 0, 0.6283], ["In", "1d", 0.5, 0.5, 0.151], ["In", "1d", 0.5, 0.5, 0.8102]], "relaxed_in": "r²SCAN", "starting_structure": "a calculated one from the Alexandria database"}, "values": {"mean_charges_e": {"Y": 1.61, "Pd": -1.21, "In": -0.67}, "charges_of_unlike_sites_e": {"In1": -0.58, "In2": -0.64, "In3": -0.78}, "mean_basin_volumes_Å3": {"Y": 17.3, "Pd": 25.6, "In": 27.8}}, "ground_state": {"method": "r²SCAN", "program": "our DFT code", "energy_above_hull_meV_per_atom": 80, "magnetic_order": "ferromagnetic", "kind_of_order_is_decided_in_this_method": false}, "notes_on_the_results": {"notes": ["The remaining notes are on the crystal's structure and ground state.", "The magnetic order is undecided, since the lowest states are too close to rank with confidence. DFT often gives a metal weak moments that the real one lacks, so this one's may not be real."]}, "run_times": {"this_property": ["Our DFT code, r²SCAN single point with Bader charges (6 atoms, 630 k-points, spin-polarised): 4.3 min on 4 vCPUs (Intel Xeon)."]}}